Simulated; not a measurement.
{"property": "core-level binding energies and their shifts (XPS)", "surface": "Ir(111), with a quarter layer of O in fcc hollows (2×2)", "species": "AsH3 (arsine), adsorbed whole. Its As is bonded to 1 Ir of the surface.", "structure_from": "r²SCAN+rVV10 in our DFT code relaxed it, after a search with a learned potential. It's the lowest structure found in which the adsorbate stays whole, and its reactions, which may lead lower, weren't searched for. In that functional it lies at -1.83 eV from the clean slab and the free adsorbate.", "series": ["Core levels after adsorption of the hydrides of Ge, As, Se and Br on Ir(111), with a quarter layer of O in fcc hollows (2×2), changing the element", "Core levels after adsorption of the hydrides of group 15 on Ir(111), with a quarter layer of O in fcc hollows (2×2), changing the element", "Core levels after adsorption of the compounds MH3 on Ir(111), with a quarter layer of O in fcc hollows (2×2), changing the central atom M", "Core levels after adsorption of AsH3 on metals with adsorbed O, changing the metal, with its usual cover of O"], "slab": "The slab was cut from the bulk crystal, with 4 atomic layers. The lowest 2 are held at the bulk's places. Here its cell has 64 Ir, 4 O, As and 3 H in all, on 1.02 nm², which makes 0.98 of the added species per nm².", "definition": "A binding energy is the energy that takes one electron out of that atom's core shell, with the other electrons relaxed and the nuclei held, as in the main line of an X-ray photoelectron spectrum (XPS). It counts from the Fermi level. For a shift from a gas, the clean face's work function is added. A shift is this line less the other, so that a positive one is a higher binding energy. Its initial-state part is the change in the depth of the shell's Kohn–Sham level without a hole, and its final-state part is the rest, which is negative where the hole is better screened. Satellites, multiplets and vibrations are left out.", "method": "Plane-wave PAW DFT in VASP 6.6.1, in r²SCAN, RPBE and PBEsol, all on that one structure, with a cutoff of 450 eV, real-space projectors, Gaussian smearing of 0.15 eV, a shifted 3×3 mesh, and the Coulomb kernel cut off across the vacuum. The PAW files are Ir, O, As_GW and H. Each energy is the difference of two self-consistent total energies, with and without the hole (ΔSCF). The hole is spherical and has no spin, and the rest of the core is frozen. The runs have no spin. The electron goes to the Fermi level. Our own classical correction, for a charge and its mirror image with the calculated dipole, takes out the repulsion of the hole's periodic images. Charges are Bader's, from critic2, and count the hole's own. They're only a rough guide to a shift, since a hole makes its atom's basin swell, and the border between two atoms of one element moves easily. So a species' gain of Bader electrons overstates what the hole draws from the slab, most of all where its atom is bonded to the surface. A bond here is a distance within about 0.4 Å of the sum of two covalent radii.", "scale": "The calculation gives only differences, so each functional is made to match one measured line of each element, which no shift depends on: As 3d5/2 at 41.7 eV from the Fermi level in arsenic (as given by the X-Ray Data Booklet); Ir 4f7/2 at 60.8 eV from the Fermi level in iridium (as given by the X-Ray Data Booklet).", "known_errors": "Our lab check was on faces of metals, clean and with atoms or small molecules. r²SCAN missed 19 measured shifts of the substrate's own top atoms by 0.07 eV on average, or 20% of their mean size (RPBE by 0.06 eV and PBEsol by 0.06 eV), and by 0.1 at most, and had the right sign in 15 of the 15 of 0.2 eV or more. It missed 34 binding energies by 0.20 eV on average, or 0.05% (RPBE by 0.26 eV and PBEsol by 0.27 eV), and by 0.7 at most. In a change of those from one species or surface to another it missed by 0.29 eV, or 23% of the changes' mean size. That met our own marks. It had no case like this one, with such a species on this sort of substrate, so these values' errors may be larger. The scale of As is set in a metallic crystal, and carries over to other materials less well. On such scales r²SCAN's binding energies of gases were off from measurements by -0.1 to +0.1 eV for Sn, -1.2 to -0.3 eV for Ti, -1.1 to -0.3 eV for Cr, +0.3 to +0.4 eV for Fe and +0.2 to +0.9 eV for Co (at most 0.3%), and no other element was tested. A distance between such a line and another element's has that error too, and shifts between like compounds should be surer. On the molecules by which we chose the PAW files, r²SCAN's shifts differed on average from those of all-electron PySCF, whose whole core relaxes, by 0.07 eV for As (3%; 3 molecules; 0.03 eV in the final-state part alone). No all-electron calculation has tested the frozen core of Ir. In tests on Al, Cu or Ru, a line moved by 0.02 eV on average and 0.07 at most with the holes twice as far apart, at the same coverage (6 holes, in PBEsol); by 0.01 eV on average and 0.02 at most with a finer k-mesh (6 holes, in PBEsol); by 0.04 eV on average and 0.14 at most with a cutoff of 600 eV and exact projectors (6 holes, in r²SCAN). At the top of a tall species the holes' distance moved one by 0.11 eV. No thicker slab of a metal was tested. No shift of a surface species from a free molecule was checked against measurements, and such a one also has the error of the face's vacuum level. The lines are for this coverage, and include the field of the species in the other cells. In three PBEsol tests outside metals, a quarter of the coverage moved a line by 0.14 to 0.37 eV, or 14 to 27% of the species' change to the vacuum level. A line also depends on its structure: bonds 0.02 Å shorter moved one molecule's Hf 4f by 0.22 eV.", "substrate": {"about": "Its own lines are of a hole in a supercell of 64 atoms of the bulk crystal, at the slab's calculated lattice. The scales' crystals have lattices of their own, so even a pure metal's line can differ a little from the one that sets its scale.", "binding_energy_eV": {"Ir 4f7/2": {"r²SCAN": 60.81, "RPBE": 60.81, "PBEsol": 60.81}}, "clean_face's_work_function_eV": {"r²SCAN": 5.71, "RPBE": 5.47, "PBEsol": 5.73}, "work_function_with_the_species_in_r²SCAN_eV": 4.88}, "lines": [{"line": "As 3d5/2", "atom": "As1", "which_is": "As in AsH3, bonded to 3 H, and to Ir of the surface", "atoms_like_it_with_itself": 1, "bond_lengths_ang": {"H": [1.5, 1.5, 1.5], "surface Ir": [2.38]}, "height_over_the_clean_face's_outermost_heavy_atom_ang": 1.2, "binding_energy_eV": {"r²SCAN": 42.49, "RPBE": 42.51, "PBEsol": 42.42}, "shifts": [{"from": "free AsH3's As bonded to 3 H", "eV": {"r²SCAN": -0.75, "RPBE": -0.94, "PBEsol": -0.75}, "initial-state_part_in_r²SCAN_eV": 2.38, "final-state_part_in_r²SCAN_eV": -3.13}], "in_r²SCAN": {"bader_charge_without_and_with_the_hole_e": [0.93, 0.53], "species'_gain_of_bader_electrons_with_the_hole": 0.72, "correction_for_the_hole's_images_already_included_eV": -0.03}}, {"line": "Ir 4f7/2", "atom": "Ir2", "which_is": "surface Ir bonded to 9 Ir, and to As of the species", "atoms_like_it_with_itself": 1, "bond_lengths_ang": {"Ir": "2.73 to 2.75", "species As": [2.38]}, "height_over_the_clean_face's_outermost_heavy_atom_ang": -1.2, "binding_energy_eV": {"r²SCAN": 60.52, "RPBE": 60.51, "PBEsol": 60.5}, "shifts": [{"from": "the substrate's own line", "eV": {"r²SCAN": -0.29, "RPBE": -0.3, "PBEsol": -0.3}, "initial-state_part_in_r²SCAN_eV": -0.48, "final-state_part_in_r²SCAN_eV": 0.19}], "in_r²SCAN": {"bader_charge_without_and_with_the_hole_e": [-0.14, -0.28], "correction_for_the_hole's_images_already_included_eV": 0.0}}], "agreement_of_the_functionals": {"shifts_whose_sign_they_agree_on": 2, "shifts_whose_sign_they_disagree_on": 0, "their_mean_span": "0.10 eV, or 20% of the shifts' mean size"}, "clean_face's_top_atoms'_binding_energies_in_r²SCAN_eV": ["Ir bonded to O and 9 Ir, 1.2 Å deep: 60.71", "Ir bonded to 9 Ir, 1.3 Å deep: 60.08", "Ir bonded to 12 Ir, 3.4 Å deep: 60.88"], "structure": {"about": "In Å, with z along the outward normal. The atoms with lines are numbered, and the rest of the species and the slab's nearest atoms follow.", "cell_ang": [[10.844, 0.0, 0.0], [-5.422, 9.391, 0.0], [0.0, 0.0, 20.0]], "atoms": ["As1 0.00 0.00 0.00", "Ir2 0.00 0.00 -2.38", "H 1.16 0.67 0.68", "H -1.16 0.67 0.68", "H 0.00 -1.34 0.68", "O 0.00 -3.14 -1.20", "O -2.72 1.57 -1.20", "O 2.72 1.57 -1.20", "Ir -1.42 -2.33 -2.42", "Ir -2.73 -0.07 -2.42", "Ir 1.42 -2.33 -2.42", "Ir -1.30 2.40 -2.42", "Ir 2.73 -0.06 -2.42", "Ir 1.31 2.39 -2.42", "Ir 0.00 -1.56 -4.64", "Ir -1.34 0.78 -4.65", "Ir 1.35 0.77 -4.64"]}, "run_times": ["the ground state of a slab in VASP, in PBEsol and then RPBE and then r²SCAN (72 atoms): 1,474 s on 16 vCPUs (AMD EPYC).", "a core hole of a slab in VASP, in PBEsol and then RPBE and then r²SCAN, 2 runs (72 atoms): 1,321 to 2,835 s each on 16 vCPUs (AMD EPYC)."]}